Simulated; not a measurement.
{"material": "P6₃/mmc BN(0001) on Fm-3m TiC(100)", "what": "A dielectric film's permittivity, and the inverse capacitance of its ideal interface, calculated in r²SCAN+rVV10", "check_against_measurements": "The interface capacitance from this method failed its check against measurements, so it is only an ideal, abrupt interface's and shouldn't be taken for a real device's. On six measured capacitors it did worse than guessing, being about 60 m²/F too low for two of amorphous Al₂O₃, for which sapphire stood in, and from 7 too low to 9 too high for the others. The permittivities were far better than guessing, but also missed the bars that were set beforehand: the static one through a few crystals with soft modes, and the electronic one narrowly.", "cell": {"method": "Both lattices are from r²SCAN+rVV10 in VASP, and the electrode is strained to fit the film. This is the pair's smallest fit, whose faces needn't be those that would grow. The learned potential PET-MAD, with D3's dispersion, relaxed 32 placings and chose the endings and how the two lie. r²SCAN+rVV10 in our DFT code then relaxed the stack to 0.01 eV/Å, within any symmetry that it nearly had, and with the electrode's last 3 Å held where that potential left it. The DFT runs have no spin. It wasn't searched for unstable modes, and nothing tests whether the two would react.", "film": {"bulk_lattice_lengths_A": [2.502, 2.502, 6.471], "atoms": 80, "thickness_between_outer_atoms_A": 23.0, "plane_at_the_interface_before_relaxing": "5 B and 5 N"}, "electrode": {"bulk_lattice_lengths_A": [4.326, 4.326, 4.326], "atoms": 30, "thickness_between_outer_atoms_A": 8.8, "plane_at_the_interface_before_relaxing": "3 Ti and 3 C", "strain_in_the_plane": "+0.2% and −3.6%"}, "shortest_distance_across": "3.25 Å, from the electrode's Ti to the film's N"}, "definitions": "The permittivity is along the film's normal. For a film of thickness t, 1/C per area is t/(ε ε₀) plus this one interface's inverse capacitance, and a capacitor's other interface adds its own. t counts from where the film would begin if all its atoms had the density of its middle, and each Å by which that plane is moved into the film adds 11.29/ε m²/F. A negative value only means that the film acts thinner than t. The added oxide thickness is the same quantity in Å of SiO₂. The electrode's imperfect screening is included. A small part of that, the Fermi level's rise within its bands, was worked out from its levels outside the program. Here t counts from 1.61 Å above the electrode's highest atom. Our DFT code's own output counts t from the input's dielectric_boundary, midway between the two sides, and lacks that small part, so it prints another value.", "with_relaxed_ions": {"method": "r²SCAN+rVV10, on 6×4 k-points with 0.15 eV of Gaussian smearing. A charged sheet over the film draws in 3×10¹² electrons per cm², and the values come from a straight line through the potential's change in the film. The ions relax in its field, at 0 K, with the film free along its normal and in shear but clamped in its plane. Constant forces cancel those that the first relaxation left.", "program": "Our DFT code (PAW, 500 eV)", "known_error": "The permittivity was a median of 4% from measurements at room temperature, on 39 crystals, but four of the five measured above 30 came out 18 to 110% too high. The inverse capacitance failed its check, and in trials on about 40 stacks a thicker film, a tighter relaxation or an electrode's finer k-mesh moved it by up to 0.8 m²/F, but for one that then fell into another structure.", "errors_from_the_lines_bend_and_any_leak_alone": {"permittivity": 0.0004, "inverse_capacitance_m2_per_F": 0.006}, "static_permittivity": 3.24, "inverse_interface_capacitance_m2_per_F": 3.0, "added_oxide_thickness_A": 1.0}, "with_frozen_ions": {"method": "r²SCAN+rVV10, on 6×4 k-points with 0.15 eV of Gaussian smearing. A charged sheet over the film draws in 3×10¹² electrons per cm², and the values come from a straight line through the potential's change in the film. The ions are frozen.", "program": "Our DFT code (PAW, 500 eV)", "known_error": "The permittivity was 5% too high on average, against 36 measured crystals. This inverse capacitance wasn't compared with measurements. A k-mesh twice as fine moved it by up to 0.3 m²/F on ten electrodes. VASP repeated it within 0.5 on five of the six stacks that had a value in both codes.", "errors_from_the_lines_bend_and_any_leak_alone": {"permittivity": 0.0003, "inverse_capacitance_m2_per_F": 0.005}, "electronic_permittivity": 2.72, "inverse_interface_capacitance_m2_per_F": 4.2, "added_oxide_thickness_A": 1.4}, "bulk_crystal": {"method": "The dielectric response of the film's bulk crystal in r²SCAN+rVV10, along the film's normal, at 0 K and in a fixed cell", "program": "our DFT code", "known_error": "Against measurements, the electronic value was 5% too high on average (41 crystals). The static one was a median of 5% off (43), but up to 60% too high where a mode is soft, and over three times too high in rutile.", "pressure_at_this_lattice_GPa": -0.4, "static_permittivity": 3.34, "electronic_permittivity": 2.77}, "structure": {"about": "As relaxed above. The first 80 atoms are the film's.", "cell_in_the_plane_A": [[0.0, 4.334], [-6.256, -2.167]], "symbols": "B N B N B N B N B N B N B N B N B N B N B N B N B N B N B N B N B N B N B N B N B N B N B N B N B N B N B N B N B N B N B N B N B N B N B N B N B N B N B N B N Ti C Ti C Ti C Ti C Ti C Ti C Ti C Ti C Ti C Ti C Ti C Ti C Ti C Ti C Ti C", "positions_A": "-5.53 0.78 40.95; -4.28 0.05 40.95; -4.28 0.06 37.67; -5.53 0.78 37.67; -5.53 0.78 34.39; -4.28 0.06 34.39; -4.28 0.06 31.12; -5.54 0.78 31.12; -5.54 0.77 27.85; -4.29 0.05 27.85; -4.29 0.05 24.57; -5.54 0.77 24.57; -5.54 0.77 21.30; -4.29 0.05 21.29; -4.29 0.06 17.95; -5.55 0.78 17.91; -3.03 0.78 40.95; -1.78 0.05 40.95; -1.78 0.06 37.67; -3.03 0.78 37.67; -3.03 0.78 34.39; -1.78 0.06 34.39; -1.78 0.06 31.12; -3.03 0.78 31.12; -3.04 0.77 27.85; -1.79 0.05 27.85; -1.79 0.05 24.57; -3.04 0.77 24.57; -3.04 0.77 21.30; -1.79 0.05 21.30; -1.79 0.05 18.08; -3.04 0.78 18.06; -4.28 -1.39 40.95; -3.03 2.22 40.95; -3.03 2.22 37.67; -4.28 -1.39 37.67; -4.28 -1.39 34.39; -3.03 2.22 34.39; -3.03 2.22 31.12; -4.28 -1.39 31.12; -4.29 -1.40 27.85; -3.04 2.22 27.85; -3.04 2.21 24.57; -4.29 -1.40 24.57; -4.29 -1.40 21.30; -3.04 2.21 21.30; -3.04 2.22 18.04; -4.29 -1.39 17.94; -6.78 -1.39 40.95; -5.53 -2.11 40.95; -5.53 -2.11 37.67; -0.53 0.78 37.67; -0.53 0.78 34.39; -5.53 -2.11 34.39; -5.54 -2.11 31.12; -0.53 0.78 31.12; -0.53 0.77 27.85; -5.54 -2.12 27.85; -5.54 -2.12 24.57; -0.54 0.77 24.57; -0.54 0.77 21.30; -5.54 -2.12 21.29; -5.55 -2.11 17.94; -0.54 0.78 18.03; -1.78 2.94 40.95; -6.78 0.05 40.95; -0.53 2.22 37.67; -1.78 2.95 37.67; -1.78 2.95 34.39; -0.53 2.22 34.39; -0.53 2.22 31.12; -1.78 2.95 31.12; -1.79 2.94 27.85; -0.53 2.22 27.85; -0.54 2.21 24.57; -1.79 2.94 24.57; -1.79 2.93 21.30; -0.54 2.21 21.30; -0.55 2.22 18.02; -1.79 2.94 18.11; -1.68 0.77 6.11; -1.68 2.94 6.00; -1.68 2.94 8.22; -1.68 0.77 8.20; -1.68 0.77 10.38; -1.68 2.94 10.38; -1.68 2.94 12.54; -1.68 0.77 12.57; -1.67 0.77 14.66; -1.68 2.93 14.77; -5.85 0.77 6.11; -5.85 -1.40 6.00; -5.85 -1.39 8.22; -5.85 0.77 8.20; -5.85 0.77 10.38; -5.85 -1.40 10.38; -5.85 -1.40 12.54; -5.85 0.77 12.57; -5.84 0.77 14.67; -5.85 -1.40 14.76; -3.76 2.94 6.11; -3.76 0.77 6.00; -3.76 0.77 8.22; -3.76 2.94 8.20; -3.76 2.94 10.38; -3.76 0.77 10.38; -3.76 0.77 12.54; -3.76 2.94 12.57; -3.76 2.93 14.67; -3.76 0.77 14.77"}, "run_times": ["structure search with the learned potential PET-MAD and D3 (110 atoms): 433 s on 16 vCPUs (AMD EPYC).", "r²SCAN+rVV10 relaxation of the stack in our DFT code (110 atoms): 198 s on 16 vCPUs (AMD EPYC).", "r²SCAN+rVV10 gating of the stack with frozen ions in our DFT code (110 atoms): 257 s on 16 vCPUs (AMD EPYC).", "r²SCAN+rVV10 gating of the stack with relaxed ions in our DFT code (110 atoms): 718 s on 16 vCPUs (AMD EPYC).", "r²SCAN+rVV10 dielectric response of the bulk crystal in our DFT code (4 atoms): 15 s on 16 vCPUs (AMD EPYC)."]}